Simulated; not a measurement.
{"formula": "Zr2VZn", "space_group": "P4/mmm", "property": "plasma frequency and Fermi velocity", "method": {"name": "r²SCAN", "program": "The DFT code and BoltzTraP2 26.3.1", "known_error": "In our tests on 28 metals, its plasma frequencies missed the measured ones by 13% in the median and were mostly too high, most of all in the magnets Fe and FeSn, at 1.7 and 2.6 times the measured."}, "notes": ["BoltzTraP2 interpolated the bands from 2100 irreducible k-points. The sums over the Fermi surface are at 300 K, without spin–orbit coupling. The plasma frequency is Drude's, unscreened. All electrons are taken to have one mean free path λ, which isn't calculated. Correlations that make electrons heavier are left out.", "These are the figures of the magnetic order that is given, and can change much with that order.", "The remaining notes are on the crystal's structure and ground state.", "r²SCAN can give a metal moments that are too large, or that the real one lacks, and can choose the wrong order."], "values": {"plasma_frequency_eV": 2.18, "rms_fermi_velocity_1e5_m_per_s": 3.13, "resistivity_times_mean_free_path_1e-16_ohm_m2": 34.5, "lowest_plasma_frequency_eV": 1.95, "highest_plasma_frequency_eV": 2.29, "resistivity_times_mean_free_path_along_best_axis_1e-16_ohm_m2": 31.8, "resistivity_times_mean_free_path_along_worst_axis_1e-16_ohm_m2": 41.7}, "structure": {"cell": {"a": 3.363, "c": 6.706}, "sites": [["Zr", "2g", 0, 0, 0.253], ["V", "1c", 0.5, 0.5, 0], ["Zn", "1d", 0.5, 0.5, 0.5]], "relaxed_in": "r²SCAN", "starting_structure": "a calculated one from the Alexandria database"}, "ground_state": {"method": "r²SCAN", "program": "dft", "energy_above_hull_meV_per_atom": 0, "magnetic_order": "antiferromagnetic"}, "notes_on_the_results": {"notes": ["The plasma frequency is 2.29 eV in the ab plane and 1.95 along c, with a root mean square of 2.18. On their own k-mesh, these sums have 0.35 states per eV and atom at the Fermi level.", "The resistivity times λ is 31.8 × 10⁻¹⁶ Ω m² in the ab plane and 41.7 along c, with a harmonic mean of 34.5."]}, "run_times": {"this_property": ["r²SCAN single point with band energies, 10 runs (8 atoms, 1,568 k-points, spin-polarised): from 19 s (bands at 60 k-points) to 77 s (bands at 320 k-points) on 16 vCPUs, summing to 5.5 min.", "BoltzTraP2, band interpolation and Boltzmann transport, 5 runs (8 atoms): from 5 s (14 bands, 60 irreducible k-points) to 33 s (14 bands, 2,100 irreducible k-points) on 4 vCPUs (Intel Xeon), summing to 61 s.", "Together these used 93 vCPU-minutes."]}}